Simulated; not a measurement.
{"formula": "ScZrTi2Sb2", "space_group": "I4mm", "property": "magnetic ground state among collinear orders", "method": {"name": "r²SCAN", "program": "dft", "known_error": "On metals with no moment on V to Ni or in an f shell in our tests, it told rightly whether a magnet has a net moment or is an antiferromagnet in 4 of 7, gave moments to 7 of 18 that have no magnetic order, and made weak magnets' moments several times too large. Its competing phases and elements may have used any of our builds. Put on one zero, their energies agreed within 0.13 meV per atom in nine of ten, but about one magnetic run in fifty ended in another state."}, "notes": ["The moments are spins alone, and a site's is that within a sphere whose radius is about 0.4 of its atom's shortest bond.", "The values with spin–orbit coupling rest on a further run, with no atom moved and the spins started along c. All the others leave it out.", "r²SCAN can give a metal moments that are too large, or that the real one lacks, and can choose the wrong order."], "caution": "Some of these results are doubtful; see the notes after them.", "values": {"magnetic_order": "antiferromagnetic", "kind_of_order_is_decided_in_this_method": true, "net_moment_μB_per_formula_unit": 0.0, "site_moments_μB": {"Zr": [0.05, -0.05, 0.0], "Ti": [0.77, -0.77]}, "with_spin_orbit": {"sizes_of_spin_moments_μB": {"Ti": 0.77}}, "without_it_on_the_same_k_points": {"sizes_of_spin_moments_μB": {"Ti": 0.77}}, "list_of_orders": [{"order": "the ground state's order (spins opposed in 1/4 of the Ti–Ti pairs at 2.85 Å and all at 7.70 Å)", "energy_meV_per_magnetic_atom": -13.5}, {"order": "spins opposed in 1/4 of the Ti–Ti pairs at 2.85 Å and half at 7.70 Å", "energy_meV_per_magnetic_atom": -11.5}, {"order": "spins opposed in 1/4 of the Ti–Ti pairs at 2.85 Å and none at 7.70 Å", "energy_meV_per_magnetic_atom": -9.6}, {"order": "spins opposed in half of the Ti–Ti pairs at 2.85 Å and half at 7.70 Å", "energy_meV_per_magnetic_atom": -6.1}, {"order": "parallel spins", "energy_meV_per_magnetic_atom": 0}]}, "structure": {"cell": {"a": 4.028, "c": 15.435}, "sites": [["Sc", "2a", 0, 0, 0], ["Zr", "2a", 0, 0, 0.351], ["Ti", "4b", 0, 0.5, 0.1767], ["Sb", "2a", 0, 0, 0.543], ["Sb", "2a", 0, 0, 0.8096]], "relaxed_in": "r²SCAN", "starting_structure": "a calculated one from the Open Quantum Materials Database"}, "ground_state": {"method": "r²SCAN", "program": "dft", "energy_above_hull_meV_per_atom": 0}, "notes_on_the_results": {"notes": ["By their coarse meshes of k-points, the list's energies can be several meV off.", "Spins are opposed in 1/4 of the Ti–Ti pairs at 2.85 Å and in half at 4.03 Å.", "This is the lowest state found from 12 collinear starts. The list's distances and energies, per Ti, are from rougher runs with fewer k-points, on the structure relaxed from parallel spins. With the two compared states relaxed and with the full k-points, this state lies 15.0 meV per Ti below parallel spins. The list leaves out further states, from −0.7 up.", "In its magnetic order, a distortion shifts atoms by up to 0.02 Å, which is averaged out in the structure that is given."]}}